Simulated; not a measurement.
{"formula": "Zn3InGaO6", "space_group": "Cm", "property": "orbital make-up of the electronic states", "method": {"name": "r²SCAN, with Löwdin's projections of the states", "program": "our DFT code", "known_error": "In our tests on 61 crystals, our DFT code and VASP agreed within 0.05 eV on a centre and 1 point on a share nine times in ten, but another choice of orbitals often changes a share by 10 to 60% of itself, and typically moves a centre by 0.1 eV, or by 0.3 for an early metal's d and 0.7 for a metal's p."}, "notes": ["Our DFT code projects the states on free atoms' orbitals, made orthogonal by Löwdin's method, and our own script averages over energy, so counts and shares are approximate.", "A shell's centre is the mean energy of the middle 80% of its filled states, over all its element's atoms, and its marks are the means around their 10% and 90% points. Its count includes its share of the bonds, so a formally empty shell has one too.", "What a shell has below the lowest energy that is counted, as in the 2s bands of N, O and F, is left out, so its count can be short.", "In our tests against measurement (in arXiv:1505.05245 and arXiv:2007.11150), r²SCAN put the d states of Zn and Cd 1.6 to 3.2 eV too high.", "Energies are from the valence-band top, and states are counted down to −12 eV, or −17 for Zn 3d, In 5s and Ga 4s. A shell may have gaps between its marks, so its centre is a mean and needn't be a level. Weight in a distant band can pull a mark far out, and the centre too.", "The shares of the highest filled and the lowest empty state are means over any states that are degenerate with them. Those within 0.3 eV can differ, since a flatter band nearby can outweigh that state.", "These states are calculated without spin–orbit coupling, which would split In 5p.", "The remaining notes are on the crystal's structure and ground state.", "The gap of an oxide of Zn, Cd, In or tetravalent Sn in r²SCAN is often half the real one."], "caution": "Some of these results are doubtful; see the notes after them.", "structure": {"cell": {"a": 27.829, "b": 3.276, "c": 11.397, "beta": 94.04}, "sites": [["Zn", "2a", 0, 0, 0], ["Zn", "2a", 0, 0, 0.4922], ["Zn", "2a", 0.0903, 0, 0.3397], ["Zn", "2a", 0.1863, 0, 0.0253], ["Zn", "2a", 0.1886, 0, 0.5268], ["Zn", "2a", 0.278, 0, 0.3732], ["Zn", "2a", 0.2821, 0, 0.876], ["Zn", "2a", 0.4981, 0, 0.2429], ["Zn", "2a", 0.4999, 0, 0.7431], ["Zn", "2a", 0.5948, 0, 0.0961], ["Zn", "2a", 0.7778, 0, 0.1225], ["Zn", "2a", 0.7828, 0, 0.6214], ["In", "2a", 0.3889, 0, 0.0594], ["In", "2a", 0.3903, 0, 0.5582], ["In", "2a", 0.8884, 0, 0.3086], ["In", "2a", 0.8918, 0, 0.8096], ["Ga", "2a", 0.0911, 0, 0.8452], ["Ga", "2a", 0.5942, 0, 0.5933], ["Ga", "2a", 0.6843, 0, 0.2747], ["Ga", "2a", 0.6901, 0, 0.7721], ["O", "2a", 0.0188, 0, 0.33], ["O", "2a", 0.0225, 0, 0.8318], ["O", "2a", 0.1011, 0, 0.518], ["O", "2a", 0.1054, 0, 0.0022], ["O", "2a", 0.1743, 0, 0.8415], ["O", "2a", 0.1824, 0, 0.3565], ["O", "2a", 0.2593, 0, 0.0319], ["O", "2a", 0.2604, 0, 0.5415], ["O", "2a", 0.3497, 0, 0.3873], ["O", "2a", 0.3517, 0, 0.8828], ["O", "2a", 0.4273, 0, 0.2324], ["O", "2a", 0.4305, 0, 0.7316], ["O", "2a", 0.5213, 0, 0.0829], ["O", "2a", 0.5242, 0, 0.5825], ["O", "2a", 0.5997, 0, 0.7631], ["O", "2a", 0.6104, 0, 0.2673], ["O", "2a", 0.6706, 0, 0.6137], ["O", "2a", 0.6782, 0, 0.1121], ["O", "2a", 0.7565, 0, 0.286], ["O", "2a", 0.7576, 0, 0.7851], ["O", "2a", 0.8495, 0, 0.1346], ["O", "2a", 0.8525, 0, 0.6379], ["O", "2a", 0.9291, 0, 0.9828], ["O", "2a", 0.9295, 0, 0.4825]], "relaxed_in": "r²SCAN", "starting_structure": "a calculated one from the Open Quantum Materials Database"}, "values": {"filled_shells": {"Zn 3d": {"electrons_per_atom": 9.9, "centre_eV": -4.39, "lower_mark_eV": -5.6, "upper_mark_eV": -2.1}, "In 5s": {"electrons_per_atom": 0.5, "centre_eV": -5.0, "lower_mark_eV": -5.9, "upper_mark_eV": -3.2}, "In 5p": {"electrons_per_atom": 0.7, "centre_eV": -3.39, "lower_mark_eV": -5.4, "upper_mark_eV": -1.7}, "Ga 4s": {"electrons_per_atom": 0.5, "centre_eV": -6.5, "lower_mark_eV": -7.5, "upper_mark_eV": -3.8}, "Ga 4p": {"electrons_per_atom": 0.8, "centre_eV": -4.52, "lower_mark_eV": -6.3, "upper_mark_eV": -2.1}, "O 2p": {"electrons_per_atom": 5.2, "centre_eV": -2.94, "lower_mark_eV": -5.7, "upper_mark_eV": -0.7}}, "shares_within_0.3_eV_of_the_valence_band_top_percent": {"O 2p": 77, "Zn 3d": 20, "the rest": 2}, "shares_within_0.3_eV_of_the_conduction_band_bottom_percent": {"In 5s": 15, "Ga 4s": 12, "O 2p": 7, "In 5p": 1, "Ga 4p": 1, "the rest": 64}, "shares_of_the_highest_filled_state_percent": {"O 2p": 78, "Zn 3d": 20, "the rest": 2}, "shares_of_the_lowest_empty_state_percent": {"In 5s": 16, "Ga 4s": 12, "O 2p": 2, "the rest": 70}}, "ground_state": {"method": "r²SCAN", "program": "our DFT code", "energy_above_hull_meV_per_atom": 16, "magnetic_order": "none"}, "notes_on_the_results": {"notes": ["The rest of the states lies in shells that aren't named, such as most elements' outer s, or in no orbital, as between the atoms. At the conduction-band bottom it is so large that the named shells are a poor description. Most metals' empty p shells aren't projected on, so their neighbours' counts and shares take in part of that weight."]}, "run_times": {"this_property": ["Our DFT code, r²SCAN single point with density of states (44 atoms, 192 k-points, 1,445-point k-mesh for the density of states): 15 min on 16 vCPUs (AMD EPYC)."]}}